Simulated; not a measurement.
{"formula": "SrPbBr4", "space_group": "P2/m", "property": "effective masses", "method": {"name": "r²SCAN+rVV10 without spin–orbit coupling or phonons, as the bare bands' conductivity masses, averaged over each edge's carriers at 300 K", "program": "The DFT code and BoltzTraP2 26.3.1", "known_error": "Without spin–orbit coupling, masses in compounds of Tl, Pb, Bi, Po or At can be far off, and in our tests on two lead chalcogenides were about four times the measured ones or more."}, "notes": ["The layers lie in the bc plane.", "A carrier's mass is the harmonic mean over directions.", "The distance to the next band is the least at one k-point, among the states within 0.1 eV of the edge.", "Spin–orbit coupling on its heavy atoms can change the masses markedly.", "Coordinates of k are in the reciprocal axes of the conventional cell.", "The remaining notes are on the crystal's structure and ground state.", "Without spin–orbit coupling, the gap in r²SCAN+rVV10 of a halide of Tl or Pb is typically about 10% too narrow.", "With spin–orbit coupling a gap in r²SCAN+rVV10 is usually too narrow, so it needn't be nearer the real one than the gap without."], "structure": {"cell": {"a": 6.194, "b": 4.473, "c": 7.765, "beta": 90.16}, "sites": [["Sr", "1a", 0, 0, 0], ["Pb", "1f", 0, 0.5, 0.5], ["Br", "2m", 0.2603, 0, 0.3338], ["Br", "2n", 0.2589, 0.5, 0.8328]], "relaxed_in": "r²SCAN+rVV10", "starting_structure": "a calculated one from the Alexandria database"}, "values": {"electron_mass_mₑ": 0.82, "electron_masses_by_direction_mₑ": {"along b": 0.35, "at 4° from c": 1.5, "at 4° from the normal to the bc plane": 12}, "electron_mass_within_layers_mₑ": 0.56, "electron_density_of_states_mass_mₑ": 2.0, "effective_density_of_conduction_states_at_300_K_per_cm3": 7e+19, "conduction_bottom_at": "near k = (0.26, 0, −0.01)", "distance_to_the_next_conduction_band_eV": 0.79, "hole_mass_mₑ": 1.4, "hole_masses_by_direction_mₑ": {"at 18° from [101]": 0.6, "at 20° from a": 3.5, "along b": 5.4}, "hole_mass_within_layers_mₑ": 1.2, "hole_density_of_states_mass_mₑ": 2.2, "effective_density_of_valence_states_at_300_K_per_cm3": 8.3e+19, "valence_top_at": "zone-boundary point k = (0.5, 0.5, 0)", "distance_to_the_next_valence_band_eV": 0.67}, "ground_state": {"method": "r²SCAN+rVV10", "program": "dft", "energy_above_hull_meV_per_atom": 50, "magnetic_order": "none"}, "run_times": {"this_property": ["r²SCAN+rVV10 single point with band energies, 3 runs (6 atoms, 48 k-points): from 7 s (bands at 1 k-point) to 30 s (bands at 55 k-points) on 4 vCPUs (Intel Xeon), summing to 66 s.", "r²SCAN+rVV10 single point with band energies, 4 runs (6 atoms, 48 k-points): from 6 s (bands at 254 k-points) to 18 s (bands at 320 k-points) on 16 vCPUs (Intel Xeon), summing to 42 s.", "BoltzTraP2, band interpolation and Boltzmann transport (6 atoms, 2 bands, 635 irreducible k-points): 31 s on 4 vCPUs (AMD EPYC).", "Together these used 18 vCPU-minutes."]}}